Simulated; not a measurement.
{"reaction": "PMe2(OMe) → PMe2 + OMe", "what": "Loss of OMe from methoxydimethylphosphine as a radical, in the gas", "ligands": {"Me": "methyl", "OMe": "methoxo"}, "about": "Each species is calculated as one uncharged molecule in vacuum, in its lowest form found, whatever its form in a real solid, liquid or vapour. Molecules are chosen to fill series, and some have never been made.", "series": ["Loss of OMe from MMe2(OMe) as a radical, in the gas", "Loss of X from PMe2X as a radical, in the gas", "Loss of OMe from P(OMe)Z2 as a radical, in the gas"], "method": {"program": "The DFT code, in Gaussian basis sets, with all electrons and scalar relativity (X2C).", "structures": "Shapes, conformers and spins were searched with the learned potential OrbMol-v2. The lowest few of each spin were then relaxed in PBE0-D3(BJ), which also gave the harmonic vibrations. That used x2c-TZVPPall on C and H, and the energies' basis on other atoms.", "energies": "Single points on those structures, each with a search for lower electronic states, in x2c-TZVPPall (quadruple zeta from K on) with added diffuse functions, and with no counterpoise correction. Open shells are unrestricted, and so is a singlet where that lowers it. Each species has the spin that is lowest in ωB97M-V, which is the main method. ωB97M(2) is a double hybrid.", "CCSD(T)": "On restricted Hartree–Fock orbitals, in x2c-TZVPPall, plus MP2's change on going to x2c-QZVPPall with added diffuse functions. Hf to Hg instead have cc-pwCVTZ-PP and cc-pwCVQZ-PP, with core potentials. The valence is correlated, with any shells just under it, and the rest is frozen. It isn't extrapolated to a complete basis.", "thermal_terms": "An ideal gas at 1 bar, of rigid rotors with PBE0-D3(BJ)'s unscaled harmonic vibrations. The entropy of modes under about 100 cm⁻¹ is damped by Grimme's formula. Only one conformer counts, so entropies and free energies of floppy molecules are rough. All the methods share these terms, and the spin–orbit shift.", "charges_and_bond_orders": "Intrinsic charges and spin populations come from the DFT code's own form of intrinsic atomic orbitals, and bond orders are Wiberg–Mayer indices in similar orbitals.", "spin_orbit_coupling": "Only degenerate radicals' first-order lowering is counted, from their PBE0 orbitals, or for a free atom from the DFT code's built-in PBE atom."}, "check_against_measurements": "This reaction counts as unchecked, as the check had too few cases like it. On 36 measured main-group bond enthalpies (nearly all to H, halogens or alkyls, and none of them to Ga or In), ωB97M-V is off by a mean of 10 kJ/mol (3.1%), and passes the marks that were set beforehand.", "check_of_the_search": "Of 139 random reactions that were searched again, with 2.5 times the effort and other random starts, 0 of 263 species and 2 of 32 saddles came out over 4 kJ/mol lower. The largest fall in a barrier was 41 kJ/mol (13%). The reaction enthalpies moved by a mean of 0.1 kJ/mol (0.04%). That leaves out 1 whose repeat hadn't ended.", "products_less_reactants": {"enthalpy_at_298_K_kJ_per_mol": {"ωB97M-V": 352.3, "PBE0-D3(BJ)": 328.8, "r²SCAN-D4": 320.7, "ωB97M(2)": 357.5, "CCSD(T)": 354.3}, "agreement": "The 5 values agree on its sign. They span 37 kJ/mol, or 10% of ωB97M-V's.", "its_parts_kJ_per_mol": {"ωB97M-V electronic energy": 369.6, "spin–orbit shift": -0.8, "PBE0-D3(BJ) zero-point energy": -19.9, "heating to 298 K": 3.5}, "PBE0-D3(BJ)_entropy_at_298_K_J_per_mol_K": 165, "ωB97M-V_Gibbs_energy_at_1_bar_kJ_per_mol": {"298 K": 303, "500 K": 269, "700 K": 234}, "D3(BJ)_dispersion's_part_of_PBE0's_value_kJ_per_mol": 8.0}, "the_broken_bond_in_PBE0-D3(BJ)": {"ligand": "OMe", "distances_Å": {"P–O": 1.656}, "bond_order": 0.81, "relaxed_force_constant_N_per_m": 395, "ligand's_intrinsic_charge_e": -0.42, "ligand's_Bader_charge_e": -0.77, "electronic_energy_to_part_the_unrelaxed_fragments_kJ_per_mol": 353, "their_relaxation_afterwards_kJ_per_mol": {"the rest": -1, "the ligand": -6}}, "ceilings_on_the_rate": {"method": "A rough ceiling, as no path was searched: the equilibrium constant, times the rate at which the two products would rejoin if every collision of hard spheres 5 Å across did so, and at most kT/h. A barrier to rejoining, a change of spin or the need to line up makes the real rate lower, perhaps by powers of ten. It's the forward rate alone, in the high-pressure limit, so a small molecule at a reactor's pressure can be far slower, and a surface far faster. The rates aren't checked against measurements, and an error of 10 kJ/mol changes one 8-fold at 300 °C. The methods share their entropies, whose error can be tenfold too, and isn't in the spread.", "200 °C": {"log10_of_the_rate_per_s": {"ωB97M-V": -20.2, "PBE0-D3(BJ)": -17.6, "r²SCAN-D4": -16.7, "ωB97M(2)": -20.8, "CCSD(T)": -20.4}, "spread_across_methods_in_powers_of_ten": 4.1, "in_ωB97M-V": {"set_by": "the products' parting", "ΔH_kJ_per_mol": 352, "log10_of_the_prefactor_of_exp(−ΔH/RT)_per_s": 18.6}}, "300 °C": {"log10_of_the_rate_per_s": {"ωB97M-V": -13.5, "PBE0-D3(BJ)": -11.3, "r²SCAN-D4": -10.6, "ωB97M(2)": -13.9, "CCSD(T)": -13.6}, "spread_across_methods_in_powers_of_ten": 3.4, "in_ωB97M-V": {"set_by": "the products' parting", "ΔH_kJ_per_mol": 351, "log10_of_the_prefactor_of_exp(−ΔH/RT)_per_s": 18.5}}, "400 °C": {"log10_of_the_rate_per_s": {"ωB97M-V": -8.7, "PBE0-D3(BJ)": -6.9, "r²SCAN-D4": -6.2, "ωB97M(2)": -9.1, "CCSD(T)": -8.9}, "spread_across_methods_in_powers_of_ten": 2.9, "in_ωB97M-V": {"set_by": "the products' parting", "ΔH_kJ_per_mol": 350, "log10_of_the_prefactor_of_exp(−ΔH/RT)_per_s": 18.5}}}, "species": [{"species": "PMe2(OMe)", "name": "methoxydimethylphosphine", "formula": "C3H9OP", "spin": "singlet", "starts_relaxed": {"by the learned potential": 24, "by DFT, until clearly higher": 2}, "in_PBE0-D3(BJ)": {"bonds_to_the_centre": [{"ligand": "Me", "count": 1, "distances_Å": {"P–C": 1.825}, "bond_order": 0.98, "relaxed_force_constant_N_per_m": 302, "ligand's_intrinsic_charge_e": -0.19}, {"ligand": "Me", "count": 1, "distances_Å": {"P–C": 1.835}, "bond_order": 0.95, "relaxed_force_constant_N_per_m": 283, "ligand's_intrinsic_charge_e": -0.21}, {"ligand": "OMe", "count": 1, "distances_Å": {"P–O": 1.656}, "bond_order": 0.81, "relaxed_force_constant_N_per_m": 395, "ligand's_intrinsic_charge_e": -0.42}], "angles_degrees": {"C–P–C": [99], "C–P–O": [97, 101]}, "centre's_charge_e": {"intrinsic": 0.81, "Bader": 1.82}, "dipole_moment_D": 0.67, "highest_filled_level_eV": -6.37, "orbital_gap_eV": 6.25, "zero_point_energy_kJ_per_mol": 308.5, "entropy_at_298_K_J_per_mol_K": 361, "strongest_harmonic_infrared_bands_[cm⁻¹,km/mol]": [[735, 64], [895, 42], [1122, 206], [3015, 67], [3132, 48]], "atoms_Å": "P 0.000 0.000 0.000; C 0.793 -1.238 1.081; H 1.784 -0.877 1.364; H 0.201 -1.412 1.981; H 0.911 -2.176 0.539; C -0.195 1.353 1.225; H 0.789 1.773 1.449; H -0.655 0.995 2.148; H -0.807 2.151 0.801; C -2.406 -0.258 -0.996; O -1.516 -0.666 0.022; H -1.919 -0.256 -1.976; H -3.235 -0.966 -1.010; H -2.806 0.743 -0.801"}}, {"species": "PMe2", "name": "dimethylphosphorus", "formula": "C2H6P", "spin": "doublet", "⟨S²⟩_in_ωB97M-V": 0.753, "starts_relaxed": {"by the learned potential": 16, "by DFT, until clearly higher": 1}, "in_PBE0-D3(BJ)": {"bonds_to_the_centre": [{"ligand": "Me", "count": 2, "distances_Å": {"P–C": 1.839}, "bond_order": 1.02, "relaxed_force_constant_N_per_m": 285, "ligand's_intrinsic_charge_e": -0.17}], "angles_degrees": {"C–P–C": [98]}, "centre's_charge_e": {"intrinsic": 0.34, "Bader": 1.01}, "centre's_intrinsic_spin_population": 0.97, "dipole_moment_D": 1.52, "highest_filled_level_eV": -5.94, "orbital_gap_eV": 3.81, "zero_point_energy_kJ_per_mol": 193.1, "entropy_at_298_K_J_per_mol_K": 293, "strongest_harmonic_infrared_bands_[cm⁻¹,km/mol]": [[718, 21], [967, 27], [1459, 22], [3030, 22], [3103, 15]], "atoms_Å": "P 0.000 0.000 0.000; C 0.549 -0.385 -1.713; H -0.306 -0.633 -2.349; H 1.062 0.476 -2.142; H 1.233 -1.237 -1.720; C -0.792 -1.613 0.393; H -1.197 -1.593 1.405; H -0.068 -2.429 0.323; H -1.608 -1.826 -0.304"}}, {"species": "OMe", "name": "methoxyl radical", "formula": "CH3O", "smiles": "C[O]", "spin": "doublet", "⟨S²⟩_in_ωB97M-V": 0.754}], "run_times": ["search over shapes, conformers and spins, with the learned potential OrbMol-v2, 3 runs (5 to 14 atoms): 14 to 28 s each on 4 vCPUs (AMD EPYC).", "PBE0-D3(BJ) relaxations and vibrations, in the DFT code, 3 runs (5 to 14 atoms): 26 to 73 s each on 4 vCPUs (AMD EPYC).", "single points in four functionals, with PBE0's charges and bond orders, in the DFT code, 3 runs (5 to 14 atoms): 17 to 57 s each on 4 vCPUs (AMD EPYC).", "CCSD(T) in a triple-zeta basis, and MP2 in a quadruple-zeta one, in the DFT code (14 atoms): 44 s on 16 vCPUs (Intel Xeon).", "CCSD(T) in a triple-zeta basis, and MP2 in a quadruple-zeta one, in the DFT code (9 atoms): 36 s on 8 vCPUs (AMD EPYC).", "CCSD(T) in a triple-zeta basis, and MP2 in a quadruple-zeta one, in the DFT code (5 atoms): 16 s on 4 vCPUs (AMD EPYC).", "PBE0-D3(BJ) single points of the two unrelaxed fragments, in the DFT code (9 atoms): 7 s on 4 vCPUs (AMD EPYC)."]}